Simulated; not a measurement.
{"formula": "NdSbO4", "space_group": "P2_1/c", "property": "large polarons", "method": {"name": "r²SCAN, by Fröhlich's model and Feynman's solution of it, from the band masses, the Born charges and the vibrations at Γ", "program": "our DFT code", "known_error": "In our tests on six simple semiconductors and halides, the electrons' coupling lay within 20% of the value that follows from measurements in five (listed by Devreese, arXiv:cond-mat/0004497) and was half of it in CuCl (whose measured phonon we took from memory), and holes, edges of d or f bands and compounds of Pb, Bi or Po weren't tested; none of those tests used our PAW files with 4f in the core."}, "notes": ["Spin–orbit coupling is left out. Where an edge is made of the levels of Sb, other than s levels, it can change that carrier's mass severalfold, and the other values change with the mass.", "With 4f held in the core, the band edges are those of the other electrons, and the real crystal may have a 4f level between them.", "Masses are in electron masses, at the polar phonons' energy from each band edge, and α is the Fröhlich coupling. The model leaves out short-range forces, which can trap a carrier whatever its α.", "Here k is in the reciprocal vectors of the cell that is given.", "The remaining notes are on the crystal's structure and ground state.", "Nd is calculated as trivalent, with its 4f electrons held in the core, so their moment and levels are left out. Its PAW file is pslibrary's, regenerated with an added f projector that was set by agreement with VASP.", "The gap in r²SCAN is usually too narrow, but the 4f levels that are left out, above all Pr's and Tb's, can really lie inside a wide gap, and make the real one narrower still.", "The ground state's values with spin–orbit coupling are our DFT code's without it, plus the changes that VASP finds in r²SCAN, since our DFT code can't add it with our PAW files that hold 4f electrons in the core."], "caution": "The crystal's structure or ground state is in some doubt; see the notes after the results.", "structure": {"cell": {"a": 7.678, "b": 5.52, "c": 7.675, "beta": 100.36}, "sites": [["Nd", "4e", 0.1508, 0.2258, 0.3994], ["Sb", "4e", 0.3365, 0.7317, 0.1987], ["O", "4e", 0.1203, 0.5237, 0.1735], ["O", "4e", 0.1729, 0.5032, 0.6298], ["O", "4e", 0.3325, 0.6417, 0.9452], ["O", "4e", 0.4398, 0.0886, 0.7968]], "relaxed_in": "r²SCAN", "starting_structure": "a calculated one from the Materials Project"}, "values": {"electron_frohlich_coupling": 1.99, "electron_polaron_binding_meV": 126, "electron_polaron_mass_m_e": 0.83, "hole_frohlich_coupling": 6.41, "hole_polaron_binding_meV": null, "hole_polaron_mass_m_e": null, "mean_longitudinal_polar_phonon_meV": 62}, "ground_state": {"method": "r²SCAN", "program": "our DFT code", "energy_above_hull_meV_per_atom": 0, "magnetic_order_without_4f_moments": "none"}, "notes_on_the_results": {"notes": ["ε∞ is 4.14 and ε₀ is 14.9, and 1/ε∞ − 1/ε₀, as a mean over directions, is 0.174. The longitudinal polar modes that screen most lie between 22 and 95 meV. One mean stands for them only roughly.", "Electrons, at Γ: the conductivity mass is 0.57, and α uses ⟨√m⟩² = 0.55. Summed over the polar modes, α is 1.99, and with a mean phonon of 61 meV the length √(ħ/2mω) is 10.6 Å. The polaron is bound by 126 meV, and its mass is 0.83.", "Holes, at a point near k = (0.23, 0, −0.29): the conductivity mass is 5.8, and α uses ⟨√m⟩² = 5.8. Summed over the polar modes, α is 6.41, and with a mean phonon of 62 meV the length √(ħ/2mω) is 3.3 Å. The polaron is bound by 451 meV, and its mass is 66. With the band's anisotropy, the coupling adds to the polaron's mass, to first order, as α = 7.23 would in a round band. By direction and band, the masses run from about 3.4 to 14 or more, so one mass stands for them only roughly. The polaron's binding and mass count as no value, since so strongly coupled a carrier may well trap itself and hop, which a large polaron's model doesn't describe. Another valley at a point near k = (0.5, 0.32, 0), 0.08 eV further from the gap, is left out.", "Each band within 0.12 eV of an edge is calculated out to 0.4 Å⁻¹ from it, and interpolated smoothly between the calculated directions. The conductivity mass is from the carriers' mean squared speed in those bands, by Boltzmann's weights. Their kT is set to two fifths of the phonons' energy, so that a parabolic band's current would be carried at that energy.", "For the coupling and the range of masses, a band is taken as a parabola in each direction, which understates α and the polaron's mass where it flattens further out. Where it doesn't reach the phonons' energy, the parabola is fitted where it comes nearest to that, and is rough. In the coupling, a split-off band counts by its Boltzmann factor at 300 K, or is left out if it's over 0.04 eV away and flat in some direction. A polaron's mass is the conductivity mass times the factor that Feynman's whole solution gives for the ellipsoid that best fits its band.", "The remaining notes are on the crystal's structure and ground state.", "Learned potentials relaxed some other structures of this formula and put them higher, and DFT didn't calculate them, so one may still be lower."]}, "run_times": {"this_property": ["Our DFT code, r²SCAN DFPT Γ-point phonons, permittivity and Born charges with their ground state (24 atoms, 32 k-points, 256-point k-mesh for the field's response in a reduced basis): 16 min on 16 vCPUs (AMD EPYC).", "Our DFT code, r²SCAN single point with band energies, 2 runs (24 atoms, 32 k-points): 17 s (bands at 105 k-points) and 22 s (bands at 197 k-points) on 16 vCPUs (AMD EPYC).", "Our DFT code, r²SCAN single point with band energies, 4 runs (24 atoms, 32 k-points): from 14 s (bands at 1 k-point) to 17 s (bands at 8 k-points) on 4 vCPUs (AMD EPYC), summing to 63 s.", "Together these used 4.5 vCPU-hours."]}}